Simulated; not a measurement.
{"formula": "SrMn3O(PO4)3", "space_group": "P2_1/m", "property": "band gap and magnetic moments under pressure", "method": {"name": "r²SCAN+U (U = 1.7 eV on Mn), from cells of slightly less and more volume with the shape and atoms relaxed, at 0 K", "program": "dft", "known_error": "In our tests of r²SCAN on nine mostly stiff crystals without moments, the gap's dE/d ln V was on average 1.0 eV from the measured one and its dE/dP 7 meV per GPa, though a soft crystal's error per GPa can be many times that, and those tests say nothing of a magnet's slopes."}, "notes": ["The remaining notes are on the crystal's structure and ground state.", "In our tests on oxides, the gap in r²SCAN with a U missed measured ones by 0.5 eV on average, and was about as often too wide as too narrow.", "r²SCAN+U can choose the wrong magnetic order, or give one to a crystal that really has none."], "structure": {"cell": {"a": 7.44, "b": 6.25, "c": 10.416, "beta": 97.62}, "sites": [["Sr", "2e", 0.3401, 0.25, 0.8025], ["Mn", "2a", 0, 0, 0], ["Mn", "2e", 0.3182, 0.25, 0.2171], ["Mn", "2e", 0.7718, 0.25, 0.4293], ["P", "2e", 0.223, 0.25, 0.485], ["P", "2e", 0.6772, 0.25, 0.1068], ["P", "2e", 0.7745, 0.25, 0.7499], ["O", "2e", 0.0453, 0.25, 0.396], ["O", "2e", 0.1074, 0.25, 0.0884], ["O", "2e", 0.3826, 0.25, 0.404], ["O", "2e", 0.4841, 0.25, 0.0409], ["O", "2e", 0.6551, 0.25, 0.253], ["O", "2e", 0.8188, 0.25, 0.6118], ["O", "2e", 0.9507, 0.25, 0.844], ["O", "4f", 0.218, 0.5491, 0.9233], ["O", "4f", 0.2465, 0.058, 0.5815], ["O", "4f", 0.345, 0.5571, 0.2212]], "relaxed_in": "r²SCAN+U (U = 1.7 eV on Mn)", "starting_structure": "a guess, made by putting other elements into a known structure and scaling its cell"}, "values": {"gap_slope_with_pressure_meV_per_GPa": 39.2, "gap_slope_with_log_volume_eV": -2.88, "least_direct_gap_slope_with_log_volume_eV": -2.45, "log_moment_slope_with_log_volume": 0.13, "hydrostatic_bulk_modulus_GPa": 73.3}, "ground_state": {"method": "r²SCAN+U", "program": "dft", "energy_above_hull_meV_per_atom": 5, "band_gap_eV": 0.94, "magnetic_order": "antiferromagnetic"}, "notes_on_the_results": {"notes": ["With 2% less and more volume (steps of 0.02 in ln V), and the shape and atoms relaxed, in the same magnetic order, the pressure changes by +1.58 and −1.35 GPa, which is a bulk modulus of 73.3 GPa. Each 1% of volume changes a by 0.79%, b by 0.04% and c by 0.16%, and the angles too.", "The r²SCAN+U gap changes by +56 meV when squeezed and by −59 meV when stretched, so dE/d ln V is −2.88 eV and dE/dP is 39.2 meV per GPa.", "The least direct gap changes by +47 meV when squeezed and by −51 meV when stretched, so its dE/d ln V is −2.45 eV and its dE/dP is 33.4 meV per GPa.", "The integral of the spin density's size, which is 0.63 μB per atom, changes by −0.26% when squeezed and by +0.24% when stretched, so d ln m/d ln V is 0.13."]}, "run_times": {"this_property": ["r²SCAN+U relaxation in a fixed cell, 9 runs (80 atoms, 50 k-points, spin-polarised): from 2.2 min (7 steps) to 8.0 min (4 steps) on 16 vCPUs, summing to 42 min.", "r²SCAN+U single point with band energies, 3 runs (80 atoms, 50 k-points, spin-polarised): from 84 s (bands at 32 k-points) to 3.5 min (bands at 33 k-points) on 16 vCPUs, summing to 7.4 min.", "Together these used 13 vCPU-hours."]}}